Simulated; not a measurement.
{"formula": "Ni2Ga", "space_group": "C2/m", "property": "optical response and colour of a metal", "method": {"name": "r²SCAN", "program": "dft", "known_error": "In our tests on 21 metals, its reflectance near 633 nm missed the measured one by 4 percentage points in the median, but by 19 to 28 in copper, TiN and AuAl₂, and in an earlier test by 38 in VN."}, "notes": ["The spectrum is that of independent particles, without local fields or spin–orbit coupling. The free electrons' damping isn't calculated, but taken as 0.1 eV. The transitions between bands are smeared by 0.1 eV, and their lifetimes, which would smooth peaks and dips, are left out.", "A reflectance is a flat surface's at normal incidence, and the colour is that of its mirror reflection in daylight. They and ε are means over polarisations. The film is free-standing and has that mean ε, and the sunlight is AM1.5G. The sphere is far smaller than the wavelength, and a value for a range is a mean over photon energy.", "The lowest plasmon is taken as the first energy at which ε₁ rises through zero with an ε₂ under 2, or under 5 if that zero is sharp. The strongest peak of energy loss can lie far higher. Over 8 eV ε₁ often grazes zero, so the plasmon can be many eV wide, and another zero could have counted. Its energy hasn't been tested against measurement."], "values": {"unscreened_plasma_energy_of_free_electrons_eV": 4.82, "least_unscreened_plasma_energy_over_polarisations_eV": 3.3, "polarisation_of_plasmon_and_onset": "in the direction in which the crystal conducts best", "lowest_plasmon_eV": 17.48, "interband_onset_eV": null, "reflectance_percent": {"450 nm": 48, "550 nm": 59, "633 nm": 63, "650 nm": 64}, "permittivity_at_633_nm": {"ε1": -9.0, "ε2": 18}, "interband_ε2": {"0.5 eV": 46, "0.75 eV": 41, "1 eV": 39, "1.25 eV": 39, "1.5 eV": 30, "2 eV": 17, "3 eV": 8.9, "5 eV": 11}, "plasmonic_quality_−ε1/ε2_at_633_nm": 0.51, "colour_CIELAB": {"L*": 81, "a*": 0, "b*": 10, "C*": 10}, "sunlight_absorbed_by_an_opaque_piece_percent": 37, "daylight_through_a_10_nm_film_percent": 29, "width_of_hyperbolic_range_eV": 0.0, "absorption_of_a_small_sphere_in_water_um2_per_um3": {"400 to 700 nm": 22, "700 to 1350 nm": 4.2}, "mean_interband_ε2_from_800_to_2500_nm": 38}, "structure": {"cell": {"a": 7.62, "b": 3.666, "c": 5.003, "beta": 102.85}, "sites": [["Ni", "2a", 0, 0, 0], ["Ni", "2c", 0, 0, 0.5], ["Ni", "4i", 0.3283, 0, 0.1791], ["Ga", "4i", 0.3444, 0, 0.6942]], "relaxed_in": "r²SCAN", "starting_structure": "a calculated one from the Alexandria database"}, "ground_state": {"method": "r²SCAN", "program": "dft", "energy_above_hull_meV_per_atom": 7, "magnetic_order": "none"}, "notes_on_the_results": {"notes": ["The free electrons' plasma energy is 4.82 eV (6.1 at 14° from a, 4.6 along b and 3.3 at 26° from c). The plasmon is given for light polarised in the direction in which the crystal conducts best. That polarisation's ε₁ first rises through zero at 3.55 eV, but with an ε₂ of 7.5 that is too damped to count as a plasmon. The lowest zero that is sharp, or has little loss, is the plasmon at 17.48 eV.", "Up to 8 eV, the mean ε₂ of the transitions between bands has a local peak of 11 at 5.0 eV. For light polarised in the direction in which the crystal conducts best, the ε₂ of the transitions between bands is already over 1 at 0.3 eV, the lowest energy that is looked at, so no onset is given. A clear window, in which it stays under 1 just above the plasmon, is looked for only where the plasmon lies under 5 eV.", "At 633 nm, depending on the polarisation, the reflectance runs from 60 to 68%, a contrast of 8 points.", "Between 0.5 and 5 eV, a small sphere of it in water absorbs with its most prominent peak at 3.38 eV, where its cross-section for each volume is 39 μm² per μm³ and ε is −1.1 + 7.8i for the polarisation that absorbs most. The sphere's plasmon needs ε₁ near −3.5 and a small ε₂.", "From 0.49 eV to 1.27 eV, ε₁ is negative for one polarisation and positive for another, and that is the widest of several such stretches. But to count as hyperbolic it has to be larger in size than ε₂ in both, and no such range is 0.05 eV wide. Within that stretch it comes nearest at 0.96 eV, where ε is −28 + 38i at 8° from a and 14 + 46i nearly perpendicular to the ab plane.", "The remaining notes are on the crystal's structure and ground state.", "Another structure of this formula, one built by analogy with a form of Pt₂Ga, in space group Pmma, lies 7 meV per atom below the crystal."]}, "run_times": {"this_property": ["r²SCAN single point with independent-particle optics (6 atoms, 972 k-points, 94 bands, k·p interpolation between the k-points): 4.4 min on 4 vCPUs (Intel Xeon)."]}}